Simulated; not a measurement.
{"formula": "SrAuF6", "space_group": "P-1", "property": "band gap", "method": {"name": "HSE06, without phonons or spin–orbit coupling, but for the values that name the coupling", "program": "dft", "known_error": "We have no test on such magnets, and in our tests on 44 magnetic insulators of 3d metals HSE06 missed the measured gap by 0.7 eV on average."}, "notes": ["Whether the gap is direct is judged in the zone of the magnetic cell, which is twice as large as the crystal's primitive cell and folds its bands.", "That is with the moments along c, and is only an estimate, since a magnet's band edges may be other states in the two methods.", "The remaining notes are on the crystal's structure and ground state.", "r²SCAN can choose the wrong magnetic order, or give one to a crystal that really has none."], "caution": "The crystal's structure or ground state is in some doubt; see the notes after the results.", "values": {"band_gap_eV": 2.58, "gap_type": "indirect, but nearly direct", "least_direct_gap_eV": 2.61, "band_gap_with_spin_orbit_eV": 2.52, "sizes_of_the_largest_moments_within_atomic_spheres_μB": {"Au": 0.41, "F": 0.21}}, "structure": {"cell": {"a": 4.472, "b": 4.907, "c": 6.113, "alpha": 99.79, "beta": 126.64, "gamma": 83.08}, "sites": [["Sr", "1a", 0, 0, 0], ["Au", "1g", 0, 0.5, 0.5], ["F", "2i", 0.1182, 0.5643, 0.2559], ["F", "2i", 0.2822, 0.1548, 0.5415], ["F", "2i", 0.4178, 0.7561, 0.8646]], "relaxed_in": "r²SCAN", "starting_structure": "a calculated one from the Open Quantum Materials Database"}, "ground_state": {"method": "r²SCAN", "program": "dft", "energy_above_hull_meV_per_atom": 26, "band_gap_eV": 1.21, "band_gap_with_spin_orbit_eV": 1.15, "magnetic_order": "antiferromagnetic"}, "notes_on_the_results": {"notes": ["The gap with spin–orbit coupling is HSE06's, less the 0.06 eV that the coupling takes from the gap in r²SCAN on this structure.", "The remaining notes are on the crystal's structure and ground state.", "The crystal's relaxation moved far from the starting structure."]}, "run_times": {"this_property": ["HSE06 single point with band energies (16 atoms, 36 k-points, bands at 13 k-points, spin-polarised): 55 s on 16 vCPUs (AMD EPYC)."]}}